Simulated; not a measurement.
{"formula": "RbEuPO4", "space_group": "Pnma", "property": "electric field gradients and quadrupole couplings", "method": {"name": "r²SCAN", "program": "dft", "known_error": "In our tests on 74 crystals, none a known magnet or with a U, 83 quadrupole couplings lay typically 10% from the measured ones, but small ones can be far off, and in four salts with nearly degenerate d orbitals Fe's Mössbauer splittings were mostly 1.6 to 3 times too large."}, "notes": ["The gradients are for atoms at rest. Vzz is the tensor's principal value of largest size. A coupling is the size of eQVzz/h, for the isotope's tabulated quadrupole moment Q (Stone, IAEA, INDC(NDS)-0833, 2021). A site's number counts its element's sites in the structure's order.", "Spin–orbit coupling is left out, which can move the gradients at and beside Eu. In our tests it moved some heavy elements' by next to nothing, and Bi's in Bi₂Se₃ by over half.", "We haven't compared a gradient at Eu with measurement, so the known error doesn't cover it.", "The gradients are those of the magnetic state, whose order, uneven filling of the orbitals or slight distortion can give a site a gradient or an asymmetry that the structure's symmetry forbids. Where it makes a site's atoms differ, the largest is given. An NQR line leaves out the hyperfine field of that order, which would split it.", "The remaining notes are on the crystal's structure and ground state.", "r²SCAN can make the volume of a compound of divalent Eu 5% too small.", "r²SCAN puts europium's filled 4f states too high, so the real gap may be much wider than r²SCAN's.", "r²SCAN can choose the wrong magnetic order, or give one to a crystal that really has none."], "caution": "The crystal's structure or ground state is in some doubt; see the notes after the results.", "values": {"sites": {"Rb": {"Vzz_1e21_V_per_m2": 2.8, "asymmetry": 0.18, "Vzz_axis": "at 47° to its shortest bond (to O)", "isotope": "87Rb", "quadrupole_coupling_size_MHz": 9.05, "highest_NQR_line_MHz": 4.55}, "Eu": {"Vzz_1e21_V_per_m2": -12.0, "asymmetry": 0.57, "isotope": "151Eu", "quadrupole_coupling_size_MHz": 262, "highest_NQR_line_MHz": 74.5}, "P": {"Vzz_1e21_V_per_m2": -0.46, "asymmetry": 0.32}, "O1": {"Vzz_1e21_V_per_m2": 7.1, "asymmetry": 0.03, "isotope": "17O", "quadrupole_coupling_size_MHz": 4.4, "highest_NQR_line_MHz": 1.32}, "O2": {"Vzz_1e21_V_per_m2": 8.47, "asymmetry": 0.19, "isotope": "17O", "quadrupole_coupling_size_MHz": 5.24, "highest_NQR_line_MHz": 1.56}, "O3": {"Vzz_1e21_V_per_m2": 8.27, "asymmetry": 0.21, "isotope": "17O", "quadrupole_coupling_size_MHz": 5.12, "highest_NQR_line_MHz": 1.52}}}, "structure": {"cell": {"a": 7.511, "b": 5.595, "c": 9.776}, "sites": [["Rb", "4c", 0.1483, 0.25, 0.0852], ["Eu", "4c", 0.0019, 0.25, 0.693], ["P", "4c", 0.2217, 0.25, 0.4151], ["O", "4c", 0.0168, 0.25, 0.4235], ["O", "4c", 0.2981, 0.25, 0.5628], ["O", "8d", 0.2161, 0.5226, 0.8383]], "relaxed_in": "r²SCAN", "starting_structure": "a calculated one from the Materials Project"}, "ground_state": {"method": "r²SCAN", "program": "dft", "energy_above_hull_meV_per_atom": 0, "magnetic_order": "ferromagnetic", "kind_of_order_is_decided_in_this_method": false}, "notes_on_the_results": {"notes": ["The remaining notes are on the crystal's structure and ground state.", "The magnetic order is undecided, since the lowest states are too close to rank with confidence.", "The gap depends on the order: in r²SCAN and on the same k-points, another state, with opposed spins and no net moment, has a gap that is 0.18 eV wider."]}, "run_times": {"this_property": ["r²SCAN single point with electric field gradients (28 atoms, 96 k-points, spin-polarised): 44 s on 16 vCPUs (AMD EPYC)."]}}